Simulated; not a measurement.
{"formula": "Ca3In", "space_group": "P6_3/mmc", "property": "orbital make-up of the electronic states", "method": {"name": "r²SCAN, with Löwdin's projections of the states", "program": "our DFT code", "known_error": "In our tests on 61 crystals, our DFT code and VASP agreed within 0.05 eV on a centre and 1 point on a share nine times in ten, but another choice of orbitals often changes a share by 10 to 60% of itself, and typically moves a centre by 0.1 eV, or by 0.3 for an early metal's d and 0.7 for a metal's p."}, "notes": ["Our DFT code projects the states on free atoms' orbitals, made orthogonal by Löwdin's method, and our own script averages over energy, so counts and shares are approximate.", "A shell's centre is the mean energy of the middle 80% of its filled states, over all its element's atoms, and its marks are the means around their 10% and 90% points. Its count includes its share of the bonds, so a formally empty shell has one too.", "Energies are from the Fermi level, and states are counted down to −17 eV. A shell may have gaps between its marks, so its centre is a mean and needn't be a level. Weight in a distant band can pull a mark far out, and the centre too.", "Densities of states are of both spins, and are converged to about 5%, except beside narrow peaks and in dips. Those at the Fermi level are averaged over about 0.1 eV, so beside a steep edge they take in its tail.", "The rest of the states lies in shells that aren't named, such as most elements' outer s, or in no orbital, as between the atoms. Most metals' empty p shells aren't projected on, so their neighbours' counts and shares take in part of that weight.", "The empty d shell of Ca is projected on for the shares, and not for the counts.", "The d shell of Ca is wide enough to take in part of the neighbours' states, so its weight at the Fermi level can be too high.", "These states are calculated without spin–orbit coupling, which would split In 5p."], "caution": "The crystal's structure or ground state is in some doubt; see the notes after the results.", "structure": {"cell": {"a": 5.583, "c": 10.104}, "sites": [["Ca", "2b", 0, 0, 0.25], ["Ca", "4f", "1/3", "2/3", 0.574], ["In", "2c", "1/3", "2/3", 0.25]], "relaxed_in": "r²SCAN", "starting_structure": "a calculated one from the Alexandria database"}, "values": {"filled_shells": {"In 5s": {"electrons_per_atom": 1.6, "centre_eV": -5.49, "lower_mark_eV": -6.0, "upper_mark_eV": -3.3}, "In 5p": {"electrons_per_atom": 4.0, "centre_eV": -1.4, "lower_mark_eV": -2.6, "upper_mark_eV": -0.7}}, "states_at_the_fermi_level_per_eV_per_atom": 0.31, "mean_states_per_eV_per_atom_in_ranges_from_the_fermi_level": {"−1.5 to 0 eV": 0.66, "−0.3 to 0 eV": 0.25, "0 to 0.3 eV": 0.51, "0 to 1.5 eV": 1.09}, "shares_at_the_fermi_level_percent": {"Ca 3d": 66, "In 5p": 6, "the rest": 28}, "states_at_the_fermi_level_per_eV_per_atom_of_its_element": {"Ca 3d": 0.28, "In 5s": 0.004, "In 5p": 0.072}}, "ground_state": {"method": "r²SCAN", "program": "our DFT code", "energy_above_hull_meV_per_atom": 29, "magnetic_order": "ferromagnetic", "kind_of_order_is_decided_in_this_method": false}, "notes_on_the_results": {"notes": ["Within 1.5 eV of the Fermi level the density of states, per eV and atom and averaged over about 0.1 eV, is highest (1.97) at +1.35 eV. Within 1.5 eV of the Fermi level it is lowest (0.22) at −0.15 eV.", "The remaining notes are on the crystal's structure and ground state.", "The magnetic order is undecided, since a rougher run with opposed spins, which are slight within the atomic spheres, ended near or below parallel spins and wasn't followed up. DFT often gives a metal weak moments that the real one lacks, so this one's may not be real."]}, "run_times": {"this_property": ["Our DFT code, r²SCAN single point with density of states, 4 runs (8 atoms, 256 k-points, 1,372-point k-mesh for the density of states, spin-polarised): 29 to 32 s each on 16 vCPUs (AMD EPYC), summing to 2.1 min.", "Of these, the runs added for the analysis of the shells (methods run: r²SCAN) used 16 vCPU-minutes.", "Of these, the runs added for the analysis of the Fermi level (methods run: r²SCAN) used 17 vCPU-minutes.", "A calculation may also rest on runs that weren't added for it."]}}